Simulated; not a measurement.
{"formula": "Ti3Fe2Cu", "space_group": "P4/mmm", "property": "magnetic ground state among collinear orders", "method": {"name": "r²SCAN", "program": "dft", "known_error": "On metals of V to Ni other than oxides and halides in our tests, it told rightly whether a magnet has a net moment or is an antiferromagnet in 82 of 96, made strong magnets' net moments 14% too large on average, and gave moments to 13 of 22 that have no magnetic order. Its competing phases and elements may have used any of our builds. Put on one zero, their energies agreed within 0.13 meV per atom in nine of ten, but about one magnetic run in fifty ended in another state."}, "notes": ["The moments are spins alone, and a site's is that within a sphere whose radius is about 0.4 of its atom's shortest bond.", "A label such as Ti1 counts that element's sites, in the structure's order.", "Moments that are too large can reverse the polarisation's sign, as they do in iron.", "r²SCAN puts the magnetic metals Cr, Fe and Co too low in energy beside many of their compounds, so one that has been made can seem unstable, most of all where that element is among its competing phases.", "In our tests r²SCAN made most magnetic metals' net moments too large, a few by over half. A weak moment can be several times too large, and even a large one may not be real."], "caution": "Some of these results are doubtful; see the notes after them.", "structure": {"cell": {"a": 3.017, "c": 9.021}, "sites": [["Ti", "1a", 0, 0, 0], ["Ti", "2g", 0, 0, 0.3233], ["Fe", "2h", 0.5, 0.5, 0.1681], ["Cu", "1d", 0.5, 0.5, 0.5]], "relaxed_in": "r²SCAN", "starting_structure": "a calculated one from the Alexandria database"}, "values": {"magnetic_order": "ferrimagnetic", "kind_of_order_is_decided_in_this_method": true, "net_moment_μB_per_formula_unit": 0.17, "magnetisation_T": 0.024, "site_moments_μB": {"Ti1": -0.77, "Ti2": -0.62, "Fe": 1.64, "Cu": -0.07}, "spin_polarisation_at_fermi_level_percent": -14, "list_of_orders": [{"order": "the ground state's order (spins opposed in all of the Fe–Ti2 pairs at 2.55 Å, all of the Fe–Ti1 pairs at 2.62 Å, none of the Fe–Fe pairs at 3.01 Å, none of the Ti2–Ti2 pairs at 3.20 Å and none of the Fe–Fe pairs at 6.00 Å)", "energy_meV_per_magnetic_atom": 0}, {"order": "spins opposed in all of the Fe–Ti2 pairs at 2.55 Å, all of the Fe–Ti1 pairs at 2.62 Å, none of the Fe–Fe pairs at 3.01 Å, all of the Ti2–Ti2 pairs at 3.20 Å and all of the Fe–Fe pairs at 6.00 Å", "energy_meV_per_magnetic_atom": 8.7}, {"order": "spins opposed in all of the Fe–Ti2 pairs at 2.55 Å, none of the Fe–Fe pairs at 3.01 Å, all of the Ti2–Ti2 pairs at 3.20 Å and all of the Fe–Fe pairs at 6.00 Å (0.4 μB on only 2/3 of the Ti)", "energy_meV_per_magnetic_atom": 66}]}, "ground_state": {"method": "r²SCAN", "program": "dft", "energy_above_hull_meV_per_atom": 27}, "notes_on_the_results": {"notes": ["By their coarse meshes of k-points, the list's energies can be several meV off.", "The polarisation is averaged over about 0.1 eV, and is negative since it favours the minority spin.", "This is the lowest state found from 37 collinear starts. The list's distances and energies, per Fe, are from rougher runs with fewer k-points, on the structure relaxed from parallel spins. Some spins of a parallel start turned over by themselves, so there is no relaxed parallel state to compare with. The list leaves out further states, from +92 up."]}}